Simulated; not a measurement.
{"formula": "TiPd8Zn2", "space_group": "Immm", "property": "relaxed structure and formation energy", "method": {"name": "r²SCAN", "program": "dft", "known_error": "On alloys and other crystals with few anions or none in our tests, it missed measured formation enthalpies by 0.05 eV per atom and volumes by 1.5% on average. Its competing phases and elements may have used any of our builds. Put on one zero, their energies agreed within 0.13 meV per atom in nine of ten, but about one magnetic run in fifty ended in another state."}, "notes": ["A learned potential took the relaxation's first steps, and DFT finished it. No distortion of lower symmetry was looked for, except any that an order of spins or orbitals brings, so the crystal may be unstable against one.", "The hull is built from a list of measured and predicted phases of these elements, in the same method. Most of those were relaxed by a learned potential and then loosely by DFT, which in a few left the potential's cell as it was.", "In our tests the cohesive energies of 22 transition metals missed by 0.4 eV per atom on average, and a compound carries its elements' errors in proportion.", "The states at the Fermi level are averaged over about 0.1 eV.", "A label such as Pd1 counts that element's sites, in the structure's order.", "The formation energy is relative to ω-Ti (lower in r²SCAN than its usual form), fcc Pd (ferromagnetic in r²SCAN, unlike the real metal; the moments lower that metal by about 10 meV per Pd atom) and hcp Zn.", "Our list of phases has no other structure of this formula, so none was compared."], "values": {"formation_energy_eV_per_atom": -0.448, "energy_above_hull_meV_per_atom": 69, "cohesive_energy_eV_per_atom": 4.12, "band_gap_eV": 0.0, "states_at_fermi_level_per_eV_per_atom": 0.36, "unenhanced_sommerfeld_coefficient_mJ_per_K2_per_mol_of_atoms": 0.85, "density_g_per_cm3": 10.37, "volume_Å3_per_atom": 15.0, "magnetic_order": "none", "dimensions_of_bonding": 3, "is_polar": false, "nearest_neighbours_Å": {"Pd–Zn": 2.56, "Ti–Pd": 2.67}, "neighbours": {"Ti": "12 Pd (4 at 2.67, 4 at 2.69 and 4 at 2.87 Å) [cuboctahedron]", "Pd1": "2 Zn at 2.63 Å, 7 Pd (2 at 2.69, 1 at 2.75 and 4 at 2.79 Å) and 2 Ti at 2.87 Å", "Pd2": "2 Ti at 2.67 Å, 8 Pd (2 at 2.69, 4 at 2.76 and 2 at 2.77 Å) and 2 Zn at 2.83 Å [cuboctahedron]", "Pd3": "3 Zn (2 at 2.56 and 1 at 2.61 Å), 1 Ti at 2.69 Å and 8 Pd at 2.76 to 3.08 Å", "Zn": "10 Pd at 2.56 to 2.83 Å"}, "shortest_distances_of_other_pairs_Å": {"Ti–Zn": 3.73}, "lowest_mixture_of_other_formulas": [{"formula": "Pd2Zn", "space_group": "Pnma", "share_of_atoms": 0.455, "formation_energy_eV_per_atom": -0.48, "structure_is_from": "the Materials Project"}, {"formula": "Ti2Pd9Zn", "space_group": "P4/mmm", "share_of_atoms": 0.364, "formation_energy_eV_per_atom": -0.574, "structure_is_from": "Alexandria"}, {"formula": "TiPd5", "space_group": "Cmmm", "share_of_atoms": 0.182, "formation_energy_eV_per_atom": -0.491, "structure_is_by_analogy": true}], "energy_above_that_mixture_meV_per_atom": 69}, "structure": {"cell": {"a": 4.033, "b": 6.843, "c": 11.953}, "sites": [["Ti", "2a", 0, 0, 0], ["Pd", "4h", 0, 0.2007, 0.5], ["Pd", "4j", 0.5, 0, 0.1464], ["Pd", "8l", 0, 0.2747, 0.1611], ["Zn", "4i", 0, 0, 0.3124]], "relaxed_in": "r²SCAN", "before_relaxation": {"source": "a calculated one from the Alexandria database", "space_group": "Immm", "cell": {"a": 4.086, "b": 6.905, "c": 12.042}, "sites": [["Ti", "2a", 0, 0, 0], ["Pd", "4h", 0, 0.2008, 0.5], ["Pd", "4j", 0.5, 0, 0.1464], ["Pd", "8l", 0, 0.2753, 0.1599], ["Zn", "4i", 0, 0, 0.3109]]}}, "notes_on_the_results": {"notes": ["No lower state came from starting with parallel or opposed spins."]}, "run_times": {"relaxation_and_ground_state": ["The learned potential PET-MAD, first guess at the structure, which DFT may not use (11 atoms): 8 s on 4 vCPUs (AMD EPYC).", "r²SCAN single point, 8 runs (11 atoms): from 16 s (192 k-points, light settings) to 41 s (540 k-points) on 4 vCPUs (Intel Xeon), summing to 3.5 min.", "r²SCAN single point, 4 runs (22 atoms, spin-polarised, light settings): from 12 s (120 k-points) to 95 s (144 k-points) on 16 vCPUs, summing to 2.9 min.", "r²SCAN relaxation (11 atoms, 243 k-points, 5 steps): 13 s on 16 vCPUs (Intel Xeon).", "r²SCAN single point with band energies (11 atoms, 300 k-points, bands at 233 k-points): 11 s on 16 vCPUs (Intel Xeon).", "Together these used 67 vCPU-minutes."]}}